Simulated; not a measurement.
{"formula": "Au2RhIn", "space_group": "P4/mmm", "property": "optical response and colour of a metal", "method": {"name": "r²SCAN", "program": "dft", "known_error": "In our tests on 21 metals, its reflectance near 633 nm missed the measured one by 4 percentage points in the median, but by 19 to 28 in copper, TiN and AuAl₂, and in an earlier test by 38 in VN."}, "notes": ["The spectrum is that of independent particles, without local fields or spin–orbit coupling. The free electrons' damping isn't calculated, but taken as 0.1 eV. The transitions between bands are smeared by 0.1 eV, and their lifetimes, which would smooth peaks and dips, are left out.", "A reflectance is a flat surface's at normal incidence, and the colour is that of its mirror reflection in daylight. They and ε are means over polarisations. The film is free-standing and has that mean ε, and the sunlight is AM1.5G. The sphere is far smaller than the wavelength, and a value for a range is a mean over photon energy. The dip is the lowest clear local minimum from 390 to 750 nm, and its place is only rough.", "r²SCAN puts the filled d bands of Au too high, so any transitions from them begin too low, in a true metal by some tenths of an eV.", "The lowest plasmon is taken as the first energy at which ε₁ rises through zero with an ε₂ under 2, or under 5 if that zero is sharp."], "values": {"unscreened_plasma_energy_of_free_electrons_eV": 4.91, "least_unscreened_plasma_energy_over_polarisations_eV": 2.72, "polarisation_of_plasmon_and_onset": "across c", "lowest_plasmon_eV": null, "interband_onset_eV": null, "reflectance_percent": {"450 nm": 44, "550 nm": 47, "633 nm": 51, "650 nm": 51}, "permittivity_at_633_nm": {"ε1": -0.14, "ε2": 17}, "dip_in_reflectance": {"wavelength_nm": 430, "reflectance_percent": 44}, "interband_ε2": {"0.5 eV": 25, "0.75 eV": 21, "1 eV": 28, "1.25 eV": 27, "1.5 eV": 22, "2 eV": 16, "3 eV": 16, "5 eV": 8.0}, "plasmonic_quality_−ε1/ε2_at_633_nm": 0.01, "colour_CIELAB": {"L*": 74, "a*": 3, "b*": 3, "C*": 4}, "sunlight_absorbed_by_an_opaque_piece_percent": 44, "daylight_through_a_10_nm_film_percent": 31, "width_of_hyperbolic_range_eV": 0.07, "absorption_of_a_small_sphere_in_water_um2_per_um3": {"400 to 700 nm": 14, "700 to 1350 nm": 5.7}, "mean_interband_ε2_from_800_to_2500_nm": 25}, "structure": {"cell": {"a": 3.987, "c": 4.281}, "sites": [["Au", "2e", 0, 0.5, 0.5], ["Rh", "1a", 0, 0, 0], ["In", "1c", 0.5, 0.5, 0]], "relaxed_in": "r²SCAN", "starting_structure": "a calculated one from the Alexandria database"}, "ground_state": {"method": "r²SCAN", "program": "dft", "energy_above_hull_meV_per_atom": 17, "magnetic_order": "none"}, "notes_on_the_results": {"notes": ["The free electrons' plasma energy is 4.91 eV (5.7 across c and 2.7 along c). The plasmon is given for light polarised across c, where the crystal conducts best. That polarisation's ε₁ first rises through zero at 2.49 eV, but with an ε₂ of 14 that is too damped to count as a plasmon. That polarisation has no plasmon up to 24 eV.", "Up to 8 eV, the mean ε₂ of the transitions between bands has local peaks of 30 at 1.1 eV and 23 at 3.2 eV. For light polarised across c, the ε₂ of the transitions between bands is already over 1 at 0.3 eV, the lowest energy that is looked at, so no onset is given.", "At 633 nm, by axis, ε is −2.4 + 19i across c and 4.4 + 14i along c. Depending on the polarisation, it reflects 55% across c and 43% along c, a contrast of 12 points.", "Between 0.5 and 5 eV, a small sphere of it in water absorbs with its most prominent peak at 2.80 eV, where its cross-section for each volume is 17 μm² per μm³ and ε is 1.1 + 13i for the polarisation that absorbs most. By 5 eV that cross-section has risen further, to 64. The sphere's plasmon needs ε₁ near −3.5 and a small ε₂.", "From 0.74 eV to 0.81 eV the crystal is hyperbolic: ε₁ is negative for one polarisation and positive for another, and in both larger in size than ε₂. The loss matters least at 0.77 eV, where ε is −35 + 28i across c and 23 + 22i along c. Its lower end is set by the positive ε₁, and just beyond it ε is 22 + 22i along c. Its upper end is set by the negative ε₁, and just beyond it ε is −27 + 28i across c."]}, "run_times": {"this_property": ["r²SCAN single point with independent-particle optics (4 atoms, 864 k-points, 26 empty bands): 4.5 min on 4 vCPUs (AMD EPYC)."]}}